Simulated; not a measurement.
{"formula": "CsAgVBr6", "space_group": "C2", "property": "refractive index and optical absorption", "method": {"name": "r²SCAN+U+rVV10 by independent particles, moved to HSE06's gap, without excitons, local fields, phonons or spin–orbit coupling", "program": "dft", "known_error": "We have no test on magnets, and in our tests on 54 other crystals with direct gaps over 1.2 eV, it missed the refractive index measured below the gap by 3% on average."}, "notes": ["HSE06 can hold up moments and open a false gap in a compound that is really a metal, as many with one d electron or a mixed valence are.", "The onsets share the error of HSE06's gap. In our tests on 44 magnetic insulators of 3d metals, HSE06 missed the measured gap, mostly an edge of absorption, by 0.7 eV on average, and was usually too wide.", "The remaining notes are on the crystal's structure and ground state.", "r²SCAN+U+rVV10 can choose the wrong magnetic order, or give one to a crystal that really has none.", "With a U, an order of the d orbitals can distort a crystal far more than it really does."], "caution": "Some of these results are doubtful; see the notes after them.", "values": {"refractive_index_at_long_wavelengths": 2.08, "electronic_permittivity": 4.35, "refractive_index_at_589_nm": 2.41, "refractive_index_at_589_nm_by_polarisation": {"at 32° from a": 1.67, "at 36° from c": 2.15, "along b": 3.4}, "birefringence_at_long_wavelengths": 0.404, "birefringence_at_589_nm": 1.729, "abbe_number": null, "onset_of_direct_absorption_at_1_per_μm_eV": 1.27, "onset_above_band_gap_eV": 0.14, "onset_of_direct_absorption_at_10_per_μm_eV": 1.74, "direct_absorption_at_589_nm_per_μm": 10, "efficiency_of_an_ideal_solar_cell_0.5_μm_thick_by_direct_absorption_percent": 26.9}, "structure": {"cell": {"a": 7.144, "b": 11.391, "c": 7.983, "beta": 93.71}, "sites": [["Cs", "2a", 0, 0, 0], ["Ag", "2b", 0, 0.6953, 0.5], ["V", "2b", 0, 0.349, 0.5], ["Br", "4c", 0.1273, 0.5221, 0.6888], ["Br", "4c", 0.1552, 0.2148, 0.7065], ["Br", "4c", 0.2018, 0.8525, 0.667]], "relaxed_in": "r²SCAN+U+rVV10 (U = 1 eV on V)", "starting_structure": "a calculated one from the Alexandria database"}, "ground_state": {"method": "r²SCAN+U+rVV10", "program": "dft", "energy_above_hull_meV_per_atom": 89, "magnetic_order": "antiferromagnetic", "kind_of_order_is_decided_in_this_method": false}, "notes_on_the_results": {"notes": ["Every transition is moved up by 0.70 eV, which makes the least direct gap 1.27 eV, as in HSE06. The band gap in HSE06 is 1.14 eV, and without phonons nothing is absorbed between the two.", "The transition across r²SCAN+U+rVV10's least direct gap is weak: its Kane energy 2|p|²/m is 0.01 eV, as a mean over polarisations. No transition at that point up to 3.0 eV higher has a mean Kane energy of 1 eV.", "Some polarisation reaches 1 per μm at 1.27 eV, and each has done so by 1.34 eV. But they don't all reach it at once until 1.96 eV.", "Up to 8 eV, the mean ε₂, smoothed by 0.1 eV, has 6 peaks, of which the lowest in energy and the most prominent are 1.7 at 1.7 eV, 3.4 at 2.2 eV, 2.3 at 4.4 eV and 2.6 at 5.2 eV.", "Light of 589 nm lies above the direct gap, so the index there is the real part of a complex one, which we haven't tested and which can change fast with the wavelength. The mean index doesn't rise from 656 nm to 486, where it is 2.21 and 2.11, so it has no Abbe number.", "The mean indices, the absorption, its onsets and the efficiency are from n and k averaged over the three principal polarisations, whose permittivities are the eigenvalues of the complex tensor. The electronic permittivity is the mean of those eigenvalues in the static limit, and so needn't be the mean index squared. At 589 nm the three polarisations have indices of 1.69, 2.14 and 3.40, and coefficients 4πk/λ of 2.6, 7.8 and 20 per μm. The principal polarisations aren't all linear here, so their indices differ from those of linear ones, which give the birefringence. The onsets that are given for single polarisations are for linear ones, which needn't be these. Where the polarisations differ much, a real film or powder can be far from their mean, depending on its grains' size and orientation.", "Sunlight (AM1.5G) offers 43.1 mA/cm² above the band gap of 1.14 eV, of which a film 500 nm thick on a mirror, with no reflection at its front, absorbs 34.9 by direct transitions. With only the radiative loss of a perfect absorber with that gap, a film's efficiency would be 26.9%. That is as uncertain as the absorption near the edge.", "The shift exceeds the gap that it corrects, so the strength of the absorption near the edge is uncertain. Where that absorption is strong, the index is uncertain too, even at long wavelengths. In a magnet one shift for all transitions is crude, and those within an ion's own shell, which colour many such crystals, are missing.", "The remaining notes are on the crystal's structure and ground state.", "The crystal's relaxation began in space group P312 with 9 atoms in the primitive cell, and didn't keep that symmetry.", "The magnetic order is undecided, since the lowest states are too close to rank with confidence.", "The gap depends on the order: in r²SCAN+U+rVV10 and on the same k-points, another state, with a net moment of 1.0 μB per formula unit, has a gap that is 0.06 eV narrower.", "The crystal has moments on Ag, which has no U, and in our tests on such compounds the gap in r²SCAN+U+rVV10 was typically a third of HSE06's."]}, "run_times": {"this_property": ["HSE06 single point with band energies (18 atoms, 12 k-points, bands at 7 k-points, spin-polarised): 77 s on 32 vCPUs (Intel Xeon).", "r²SCAN+U+rVV10 single point with independent-particle optics (18 atoms, 64 k-points, 32-point k-mesh for the optics, 203 bands, k·p interpolation between the k-points, spin-polarised): 2.5 min on 16 vCPUs (Intel Xeon).", "r²SCAN+U+rVV10 single point with independent-particle optics (18 atoms, 64 k-points, 1 k-point for the optics, 41 empty bands, spin-polarised): 3.8 min on 16 vCPUs (Intel Xeon).", "Together these used 2.4 vCPU-hours."]}}